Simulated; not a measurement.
{"formula": "Co2FeAl", "space_group": "Fm-3m", "property": "dilute substitutional solute", "of": {"solute": "As"}, "method": {"name": "r²SCAN supercell, relaxed in a fixed cell and corrected for its strain", "program": "dft", "known_error": "In pure non-magnetic metals, plain r²SCAN missed 22 measured heats of solution by 0.13 eV on average and up to 0.5, 32 changes of volume by 0.6 Å³ and up to 3.8, with transition metals' the worst, and 18 bindings with a vacancy by 0.07 eV and up to 0.2, and all three heats at saturation were 0.3 to 0.7 eV too high; no compound was checked; no magnet was checked in this functional."}, "notes": ["One atom of As took the place of one of Al or Fe or Co in a ferromagnetic supercell of 64 atoms that repeats every 9.8 Å, and the atoms were relaxed in the fixed cell. Each of three unlike sites was calculated.", "No site between the atoms was calculated. Each relaxation kept its starting symmetry, so a lower form with less would have been missed. Zero-point motion and the entropy of vibrations are left out.", "The remaining notes are on the crystal's structure and ground state.", "r²SCAN can give a metal moments that are too large, or that the real one lacks, and can choose the wrong order."], "values": {"replaces": "Al", "heat_of_solution_from_its_element_eV": -0.55, "chemical_potential_of_the_replaced_atom_for_that_heat_from_its_element_eV": -1.12, "heat_of_solution_at_saturation_eV": -0.13, "change_of_volume_Å3_per_solute_atom": 1.9}, "structure": {"cell": {"a": 5.659}, "sites": [["Co", "8c", 0.25, 0.25, 0.25], ["Fe", "4a", 0, 0, 0], ["Al", "4b", 0.5, 0.5, 0.5]], "relaxed_in": "r²SCAN", "starting_structure": "a calculated one from the Materials Project"}, "ground_state": {"method": "r²SCAN", "program": "dft", "energy_above_hull_meV_per_atom": 0, "magnetic_order": "ferromagnetic"}, "notes_on_the_results": {"notes": ["Its heat of solution on Al is −0.55 eV, counted from black As (space group Cmce, not its usual form), so dissolving it gives off heat. That is for the growth of the host that favours the solute most, with a chemical potential, counted from the element at 0 K, of −1.12 eV for Al, in equilibrium with elemental Co and solid Fe₃Co₄Al from Alexandria. It would be 0.24 eV on Fe and 1.12 eV on Co, in the growth that favours each. So those differences aren't site preferences. In a growth in which the host is poorest in Al, the As prefers the site of Al to that of Fe by 0.83 eV. In a growth in which the host is poorest in Fe, the As prefers the site of Al to that of Fe by 0.74 eV. In a growth in which the host is poorest in Co, the As prefers the site of Al to that of Fe by 0.74 eV. At saturation the heat on Al is −0.13 eV, with chemical potentials, counted from the elements at 0 K, of −0.42 eV for As and −1.12 eV for Al, in equilibrium with elemental Co, solid Fe₃Co₄Al from Alexandria and solid CoAs₂ from the Materials Project. That heat depends on how stable solid Fe₃Co₄Al really is, for which only a predicted structure was used. With little or no cost even then, it may dissolve far beyond the dilute limit, or form a compound that isn't listed.", "Relaxing moves the nearest atoms: 8 Co by 0.03 Å inwards on average; 6 Fe by 0.04 Å outwards on average. By the cell's stress and the host's bulk modulus, each atom of As would swell the crystal by 1.9 Å³, or 17% of a mean atom's volume. The As has next to no moment. It changes the crystal's net moment by +1.74 μB."]}, "run_times": {"this_property": ["Choice of a supercell: 3 s on 16 vCPUs (Intel Xeon).", "r²SCAN single point, 3 runs (4 atoms, 3,456 k-points, spin-polarised): 8 to 10 s each on 4 vCPUs, summing to 27 s.", "r²SCAN single point, 3 runs (64 atoms, 6×6×6 k-mesh, spin-polarised): 1.8 to 2.9 min each on 16 vCPUs (AMD EPYC), summing to 7.3 min.", "r²SCAN relaxation in a fixed cell, 6 runs (64 atoms, 3×3×3 k-mesh, spin-polarised): from 17 s (3 steps) to 66 s (5 steps) on 16 vCPUs (AMD EPYC), summing to 4.3 min.", "Together these used 3.1 vCPU-hours.", "Its runs, timed or not, include those on the perfect crystal, but not any shared ones behind its elements' energies and its competing phases."]}}